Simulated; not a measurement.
{"formula": "Pb2NiWO6", "space_group": "Fm-3m", "property": "Bader charges", "method": {"name": "r²SCAN+U (U = 2.4 eV on Ni and 3 eV on W), with Bader's analysis of the density", "program": "our DFT code", "known_error": "In our tests on over 100 crystals, our DFT code's and VASP's mean charges of an element differed by 0.01 e in the median, and by about 0.3 e at most, in perchlorates, where our DFT code's match a calculation with all the electrons."}, "notes": ["A Bader charge is not an oxidation state: in a salt it's usually smaller, and in an alloy it also counts how the atoms share the space.", "Our own script averages the atoms' charges, and gives any maximum of the density on a bond between two like atoms of a non-metal or metalloid to those atoms.", "The values leave out spin–orbit coupling.", "The remaining notes are on the crystal's structure and ground state.", "In our tests on oxides of divalent Mn or Ni, the gap in r²SCAN with a U was mostly too narrow, by up to 1.8 eV.", "With spin–orbit coupling a gap in r²SCAN+U is usually too narrow, so it needn't be nearer the real one than the gap without.", "r²SCAN+U can choose the wrong magnetic order, or give one to a crystal that really has none."], "values": {"mean_charges_e": {"Pb": 1.48, "Ni": 1.4, "W": 3.17, "O": -1.25}, "mean_basin_volumes_Å3": {"Pb": 19.0, "Ni": 8.3, "W": 8.3, "O": 11.9}}, "structure": {"cell": {"a": 7.954}, "sites": [["Pb", "8c", 0.25, 0.25, 0.25], ["Ni", "4a", 0, 0, 0], ["W", "4b", 0.5, 0.5, 0.5], ["O", "24e", 0.2587, 0, 0]], "relaxed_in": "r²SCAN+U (U = 2.4 eV on Ni and 3 eV on W)", "starting_structure": "a calculated one from the Materials Cloud three-dimensional crystals database, as copied in the data set Massive Atomic Diversity"}, "ground_state": {"method": "r²SCAN+U", "program": "our DFT code", "energy_above_hull_meV_per_atom": 39, "magnetic_order": "antiferromagnetic"}, "run_times": {"this_property": ["Our DFT code, r²SCAN+U single point with Bader charges (20 atoms, 256 k-points, spin-polarised): 29 s on 16 vCPUs (AMD EPYC)."]}}